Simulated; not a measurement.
{"formula": "Sn3TeS2", "space_group": "Immm", "property": "optical response and colour of a metal", "method": {"name": "r²SCAN+rVV10", "program": "dft", "known_error": "In our tests on 21 metals, its reflectance near 633 nm missed the measured one by 4 percentage points in the median, but by 19 to 28 in copper, TiN and AuAl₂, and in an earlier test by 38 in VN."}, "notes": ["The spectrum is that of independent particles, without local fields or spin–orbit coupling. The free electrons' damping isn't calculated, but taken as 0.1 eV. The transitions between bands are smeared by 0.1 eV, and their lifetimes, which would smooth peaks and dips, are left out.", "A reflectance is a flat surface's at normal incidence, and the colour is that of its mirror reflection in daylight. They and ε are means over polarisations. The film is free-standing and has that mean ε, and the sunlight is AM1.5G. The sphere is far smaller than the wavelength, and a value for a range is a mean over photon energy.", "The remaining notes are on the crystal's structure and ground state.", "The ground state's two gaps alone don't show whether spin–orbit coupling has inverted the bands."], "caution": "Some of these results are doubtful; see the notes after them.", "values": {"unscreened_plasma_energy_of_free_electrons_eV": null, "polarisation_of_plasmon_and_onset": "none, as they are those of the mean ε", "lowest_plasmon_eV": null, "interband_onset_eV": null, "reflectance_percent": {"450 nm": 64, "550 nm": 60, "633 nm": 61, "650 nm": 61}, "permittivity_at_633_nm": {"ε1": 8.6, "ε2": 37}, "interband_ε2": {"0.5 eV": 18, "0.75 eV": 15, "1 eV": 27, "1.25 eV": 30, "1.5 eV": 33, "2 eV": 36, "3 eV": 19, "5 eV": 4.7}, "colour_CIELAB": {"L*": 82, "a*": 0, "b*": -2, "C*": 2}, "sunlight_absorbed_by_an_opaque_piece_percent": 41, "daylight_through_a_10_nm_film_percent": 12, "width_of_hyperbolic_range_eV": 0.0, "absorption_of_a_small_sphere_in_water_um2_per_um3": {"400 to 700 nm": 9.3, "700 to 1350 nm": 2.3}, "mean_interband_ε2_from_800_to_2500_nm": 25}, "structure": {"cell": {"a": 4.209, "b": 6.024, "c": 12.608}, "sites": [["Sn", "2a", 0, 0, 0], ["Sn", "4i", 0, 0, 0.317], ["Te", "2d", 0.5, 0, 0.5], ["S", "4j", 0.5, 0, 0.1614]], "relaxed_in": "r²SCAN+rVV10", "starting_structure": "a calculated one from the Alexandria database"}, "ground_state": {"method": "r²SCAN+rVV10", "program": "dft", "energy_above_hull_meV_per_atom": 107, "magnetic_order": "none"}, "notes_on_the_results": {"notes": ["In this method it is a semimetal, whose few free carriers depend on how the Fermi level is smeared. Their plasma energy comes out about 0.7 eV (0.7 along a, 0.8 along b and 0.8 along c), which is too rough to count as a value, and the plasmon gets none either.", "Up to 8 eV, the mean ε₂ of the transitions between bands has a local peak of 39 at 1.8 eV. It is already over 1 at 0.3 eV, the lowest energy that is looked at, so no onset is given.", "At 633 nm, by axis, ε is 12 + 37i along a, −1.4 + 30i along b and 15 + 43i along c. Depending on the polarisation, it reflects 60% along a, 61% along b and 62% along c, a contrast of 2 points.", "The absorption of a small sphere of it in water has no strong, clear peak between 0.5 and 5 eV, but rises to 108 μm² per μm³ by 5 eV. The sphere's plasmon needs ε₁ near −3.5 and a small ε₂.", "From 1.88 eV to 2.13 eV, ε₁ is negative for one polarisation and positive for another, and that is the widest of several such stretches. But to count as hyperbolic it has to be larger in size than ε₂ in both, and no such range is 0.05 eV wide. Within that stretch it comes nearest at 2.04 eV, where ε is 10 + 37i along a, −1.8 + 26i along b and 12 + 44i along c.", "The remaining notes are on the crystal's structure and ground state.", "The ground state's bands, in r²SCAN+rVV10, touch or overlap only slightly, and that functional can close a real gap."]}, "run_times": {"this_property": ["r²SCAN+rVV10 single point with independent-particle optics (6 atoms, 192 k-points, 96-point k-mesh for the optics, 80 bands, k·p interpolation between the k-points): 52 s on 4 vCPUs (AMD EPYC)."]}}